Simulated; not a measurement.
{"material": "amorphous Y₀.₆Ti₀.₄O₁.₇ on monolayer MoS₂", "family": "amorphous insulators on monolayer channels", "design": {"channel": "MoS2", "host": "Y", "guest": "Ti", "share": 0.4, "nitrogen": 0}, "what": "one cell of amorphous Y₀.₆Ti₀.₄O₁.₇", "formula": "Ti15Y22O63", "method": "Quenched from the melt with the learned potential PET-MAD, which also gave the vibrations, and relaxed with its cell in r²SCAN (our DFT code). The gap with vibrations is from one snapshot, so its difference from the gap at rest is noisy. A gap is at Γ. It passes over one filled level for every 20 anions, and up to as many empty ones that are spread over fewer than ten atoms. The optical permittivity is from r²SCAN in VASP.", "check_against_measurements": {"summary": "This method failed its check, against 20 barriers for holes by photoemission on MoS₂ and WS₂ of one or more layers. A change of insulator was 1.31 eV off (root mean square), where 0.5 was allowed and predicting no change gives 1.28. The values were 1.0 eV off, and the worst, one each of TiO₂ and ZnO, 2.5 eV. Three changes of channel on silica were 0.95 eV off, against 0.57. Six conduction edges by internal photoemission were from 0.4 eV too low to 1.4 eV too high. These figures are from before hydrogen was tethered to the anions in the melt. The channel's gap, which the barrier for electrons subtracts, is unchecked, as are the density, the permittivity and the bonds.", "properties": {}}, "caveats": ["By our own rule, a cell is partly crystallised if its cations' strongest Bragg peak is over half a perfect crystal's. Glassy ones have 0.15 to 0.4 of it, and some lie between.", "The hybrid's gaps of these glasses can miss those of real films by about 2 eV either way. Silica's is 9.9 eV against a measured 8.9 (Afanas'ev and Stesmans, 2000)."], "quench_ps": 14.1, "partly_crystallised": false, "density_g_cm3": 4.439, "optical_permittivity_zz": 4.119, "gap_ev": {"r2scan": 3.577, "hse06": 4.79, "dielectric_dependent_pbe0": 5.487, "dielectric_dependent_pbe0_with_vibrations": 5.309}, "cations": {"Ti": {"anions_around": 5.333, "median_bond_angstrom": 1.907}, "Y": {"anions_around": 6.682, "median_bond_angstrom": 2.321}}, "largest_force_left_ev_angstrom": 0.059, "structure_from_learned_potential": {"lattice_angstrom": [[11.146, 0.0, 0.0], [0.0, 11.146, 0.0], [0.0, 0.0, 11.146]], "sites_fractional": [["Ti", 0.1459, 0.4132, 0.4119], ["O", 0.1059, 0.7771, 0.6272], ["O", 0.9485, 0.5507, 0.0607], ["Y", 0.1951, 0.6082, 0.657], ["Ti", 0.6861, 0.2919, 0.2796], ["Y", 0.3492, 0.152, 0.3476], ["Y", 0.7742, 0.2885, 0.788], ["Y", 0.2207, 0.4004, 0.9177], ["O", 0.5401, 0.8395, 0.0517], ["O", 0.8997, 0.4318, 0.5141], ["O", 0.7936, 0.947, 0.0587], ["Y", 0.898, 0.8357, 0.2283], ["O", 0.3442, 0.424, 0.7514], ["O", 0.0424, 0.2791, 0.4045], ["O", 0.7906, 0.4758, 0.8932], ["Y", 0.426, 0.6674, 0.0849], ["Y", 0.395, 0.3794, 0.1764], ["O", 0.8251, 0.6376, 0.4226], ["Ti", 0.6839, 0.7287, 0.3598], ["Y", 0.1678, 0.7598, 0.9536], ["O", 0.0488, 0.814, 0.3427], ["O", 0.9801, 0.0597, 0.467], ["O", 0.3816, 0.5569, 0.2494], ["O", 0.2139, 0.5655, 0.46], ["Y", 0.7664, 0.5669, 0.6135], ["Ti", 0.015, 0.4107, 0.1245], ["O", 0.8653, 0.8636, 0.601], ["O", 0.3832, 0.6792, 0.6312], ["Y", 0.0088, 0.244, 0.6025], ["Ti", 0.9263, 0.912, 0.9535], ["Ti", 0.5266, 0.7489, 0.6487], ["O", 0.6102, 0.6655, 0.514], ["Y", 0.422, 0.6045, 0.4286], ["O", 0.5247, 0.269, 0.3264], ["Ti", 0.9528, 0.7968, 0.7112], ["Ti", 0.8713, 0.1247, 0.0934], ["O", 0.9201, 0.6331, 0.7291], ["Ti", 0.9531, 0.4955, 0.8638], ["O", 0.6057, 0.3606, 0.1194], ["O", 0.1956, 0.1973, 0.8917], ["Ti", 0.0131, 0.1343, 0.3245], ["O", 0.9953, 0.811, 0.0562], ["O", 0.7454, 0.6866, 0.2092], ["O", 0.2796, 0.3434, 0.366], ["O", 0.32, 0.0118, 0.7731], ["Y", 0.41, 0.939, 0.9335], ["Y", 0.5297, 0.4806, 0.8417], ["O", 0.1265, 0.5719, 0.8481], ["O", 0.3352, 0.1953, 0.156], ["O", 0.621, 0.6501, 0.7467], ["O", 0.1593, 0.0764, 0.2935], ["O", 0.7099, 0.1551, 0.1699], ["Y", 0.7485, 0.5215, 0.0863], ["O", 0.5224, 0.7539, 0.3117], ["O", 0.3558, 0.7495, 0.913], ["Y", 0.1711, 0.1326, 0.0831], ["Ti", 0.6217, 0.221, 0.0181], ["O", 0.3972, 0.2142, 0.5664], ["O", 0.9505, 0.3832, 0.7468], ["O", 0.7331, 0.8838, 0.35], ["O", 0.9089, 0.0337, 0.2357], ["O", 0.1657, 0.384, 0.586], ["O", 0.3215, 0.9961, 0.4797], ["O", 0.9849, 0.0687, 0.9829], ["O", 0.5381, 0.0819, 0.0175], ["O", 0.8402, 0.3934, 0.2146], ["Y", 0.1645, 0.6686, 0.2882], ["O", 0.7819, 0.2009, 0.9669], ["Ti", 0.4223, 0.8806, 0.3936], ["Ti", 0.1686, 0.0513, 0.8159], ["O", 0.6665, 0.408, 0.6711], ["Ti", 0.3339, 0.358, 0.6007], ["O", 0.3901, 0.4712, 0.9953], ["Y", 0.7824, 0.0372, 0.5281], ["O", 0.8332, 0.8282, 0.8443], ["O", 0.1794, 0.3986, 0.122], ["O", 0.5847, 0.2952, 0.877], ["Y", 0.6187, 0.9706, 0.1717], ["O", 0.0519, 0.8952, 0.828], ["O", 0.5205, 0.8773, 0.5292], ["Y", 0.5982, 0.2964, 0.5229], ["O", 0.2359, 0.7119, 0.1212], ["O", 0.4505, 0.4416, 0.5318], ["O", 0.5982, 0.606, 0.9873], ["O", 0.6935, 0.4356, 0.3817], ["O", 0.2959, 0.7786, 0.3949], ["O", 0.0218, 0.3695, 0.9608], ["O", 0.7478, 0.2019, 0.4017], ["Ti", 0.8626, 0.4833, 0.3712], ["O", 0.0378, 0.5002, 0.3016], ["O", 0.8488, 0.163, 0.6623], ["Y", 0.1311, 0.9197, 0.4889], ["O", 0.9943, 0.2261, 0.1607], ["O", 0.6195, 0.1182, 0.6032], ["O", 0.1164, 0.087, 0.6684], ["Y", 0.4532, 0.0322, 0.6348], ["O", 0.4587, 0.9957, 0.284], ["O", 0.2219, 0.9676, 0.9845], ["Y", 0.6539, 0.775, 0.9009], ["O", 0.5367, 0.8756, 0.7681]]}, "structure_after_r2scan": {"lattice_angstrom": [[11.076, -0.264, 0.028], [-0.264, 11.028, -0.242], [0.028, -0.242, 11.287]], "sites_fractional": [["Ti", 0.1377, 0.4091, 0.4172], ["O", 0.0762, 0.7785, 0.6074], ["O", 0.9504, 0.5346, 0.0634], ["Y", 0.0864, 0.5787, 0.6377], ["Ti", 0.6918, 0.2898, 0.2873], ["Y", 0.3514, 0.1563, 0.3518], ["Y", 0.7585, 0.2639, 0.7748], ["Y", 0.2258, 0.3994, 0.9124], ["O", 0.5351, 0.8407, 0.056], ["O", 0.9593, 0.4887, 0.5115], ["O", 0.7909, 0.9498, 0.0502], ["Y", 0.9054, 0.8284, 0.2245], ["O", 0.3618, 0.4032, 0.7617], ["O", 0.0214, 0.2741, 0.4196], ["O", 0.7848, 0.4565, 0.8991], ["Y", 0.4219, 0.6646, 0.0778], ["Y", 0.3963, 0.381, 0.1765], ["O", 0.8326, 0.6477, 0.3945], ["Ti", 0.6841, 0.7379, 0.3523], ["Y", 0.1641, 0.7498, 0.9442], ["O", 0.058, 0.8046, 0.3289], ["O", 0.9749, 0.0415, 0.4652], ["O", 0.3747, 0.5644, 0.2512], ["O", 0.2054, 0.5656, 0.4643], ["Y", 0.7527, 0.574, 0.602], ["Ti", 0.0197, 0.399, 0.1266], ["O", 0.8197, 0.8483, 0.6018], ["O", 0.4023, 0.7335, 0.6067], ["Y", 0.0189, 0.2183, 0.6132], ["Ti", 0.9304, 0.909, 0.9488], ["Ti", 0.5492, 0.7758, 0.6418], ["O", 0.6169, 0.6745, 0.5018], ["Y", 0.4128, 0.615, 0.4371], ["O", 0.5276, 0.2909, 0.3302], ["Ti", 0.9341, 0.8065, 0.6987], ["Ti", 0.8678, 0.1198, 0.0861], ["O", 0.9102, 0.6409, 0.7135], ["Ti", 0.951, 0.4676, 0.8783], ["O", 0.6066, 0.3628, 0.1225], ["O", 0.2003, 0.1956, 0.8963], ["Ti", 0.0084, 0.1246, 0.3326], ["O", 0.9899, 0.8046, 0.0466], ["O", 0.7357, 0.6951, 0.1983], ["O", 0.2691, 0.3427, 0.3627], ["O", 0.3262, 0.0114, 0.7806], ["Y", 0.4099, 0.9418, 0.9387], ["Y", 0.546, 0.4749, 0.8407], ["O", 0.1103, 0.5585, 0.8432], ["O", 0.3409, 0.1901, 0.1629], ["O", 0.6183, 0.659, 0.7387], ["O", 0.1596, 0.0806, 0.3032], ["O", 0.7162, 0.1613, 0.1729], ["Y", 0.7459, 0.521, 0.0853], ["O", 0.5234, 0.7642, 0.3174], ["O", 0.3553, 0.7493, 0.9139], ["Y", 0.1706, 0.1405, 0.0875], ["Ti", 0.6239, 0.2219, 0.0196], ["O", 0.3995, 0.2227, 0.5617], ["O", 0.9463, 0.3729, 0.7391], ["O", 0.7427, 0.8928, 0.3435], ["O", 0.9157, 0.0282, 0.2248], ["O", 0.1672, 0.3782, 0.5926], ["O", 0.3325, 0.0008, 0.4889], ["O", 0.9884, 0.0702, 0.9814], ["O", 0.5401, 0.0798, 0.0297], ["O", 0.8275, 0.4009, 0.2265], ["Y", 0.1765, 0.6597, 0.2807], ["O", 0.7815, 0.195, 0.9632], ["Ti", 0.4347, 0.8921, 0.4049], ["Ti", 0.1734, 0.0447, 0.8205], ["O", 0.6687, 0.4125, 0.6789], ["Ti", 0.3354, 0.3663, 0.6082], ["O", 0.3942, 0.4692, 0.9986], ["Y", 0.7616, 0.027, 0.5301], ["O", 0.8287, 0.8316, 0.8402], ["O", 0.1836, 0.3776, 0.1106], ["O", 0.5795, 0.2828, 0.8806], ["Y", 0.6231, 0.9696, 0.177], ["O", 0.0514, 0.891, 0.823], ["O", 0.5571, 0.9163, 0.5288], ["Y", 0.5937, 0.3056, 0.5263], ["O", 0.2246, 0.6871, 0.1046], ["O", 0.4504, 0.4581, 0.5404], ["O", 0.6041, 0.6093, 0.9832], ["O", 0.7273, 0.4298, 0.4282], ["O", 0.2984, 0.7878, 0.3885], ["O", 0.0187, 0.3491, 0.9584], ["O", 0.728, 0.1892, 0.4051], ["Ti", 0.8769, 0.4939, 0.3729], ["O", 0.0489, 0.4846, 0.2892], ["O", 0.8581, 0.1327, 0.6697], ["Y", 0.1407, 0.9111, 0.4784], ["O", 0.989, 0.2291, 0.1663], ["O", 0.6275, 0.1511, 0.6356], ["O", 0.128, 0.074, 0.6695], ["Y", 0.4573, 0.0493, 0.6469], ["O", 0.4696, 0.004, 0.2968], ["O", 0.2185, 0.9683, 0.9842], ["Y", 0.6495, 0.7834, 0.9022], ["O", 0.5464, 0.8939, 0.7731]]}, "run_times": ["r²SCAN and HSE06 on the channel in our DFT code, 2 runs (3 to 12 atoms): 8 to 30 s each on 16 vCPUs (AMD EPYC, Intel Xeon).", "melt, quench and vibrations of the glass with PET-MAD, 6 runs (100 atoms): 2,021 to 2,573 s each on 4 vCPUs (AMD EPYC).", "r²SCAN relaxation of the glass in our DFT code, 6 runs (100 atoms): 117 to 569 s each on 16 vCPUs (AMD EPYC, Intel Xeon).", "levels of the glass in our DFT code, once with HSE06 and twice with dielectric-dependent PBE0, 6 runs (100 atoms): 233 to 410 s each on 16 vCPUs (AMD EPYC, Intel Xeon).", "melt and quench of the film with PET-MAD, 16 runs (120 atoms): 960 to 2,424 s each on 4 vCPUs (AMD EPYC, Intel Xeon).", "relaxation of the sheet on the film with PET-MAD and D3, 16 runs (156 atoms): 257 to 1,316 s each on 4 vCPUs (AMD EPYC, Intel Xeon).", "r²SCAN+rVV10 relaxation of the stack in our DFT code, 15 runs (156 atoms): 80 to 132 s each on 16 vCPUs (AMD EPYC, Intel Xeon).", "r²SCAN+rVV10 relaxation of the stack in our DFT code, with no result as it stopped with an error, 2 runs: 105 to 126 s each on 16 vCPUs (AMD EPYC)."]}